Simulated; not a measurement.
{"formula": "TiNb2Si2", "space_group": "P4/mbm", "property": "Bader charges", "method": {"name": "r²SCAN, with Bader's analysis of the density", "program": "our DFT code", "known_error": "In our tests on over 100 crystals, our DFT code's and VASP's mean charges of an element differed by 0.01 e in the median, and by about 0.3 e at most, in perchlorates, where our DFT code's match a calculation with all the electrons."}, "notes": ["A Bader charge is not an oxidation state: in a salt it's usually smaller, and in an alloy it also counts how the atoms share the space.", "Our own script averages the atoms' charges, and gives any maximum of the density on a bond between two like atoms of a non-metal or metalloid to those atoms.", "Electrons between the atoms, as in an electride, count as an atom's unless the density has a maximum there."], "values": {"mean_charges_e": {"Ti": 1.2, "Nb": 0.68, "Si": -1.28}, "mean_basin_volumes_Å3": {"Ti": 11.2, "Nb": 15.8, "Si": 17.5}}, "structure": {"cell": {"a": 6.664, "c": 3.497}, "sites": [["Ti", "2a", 0, 0, 0], ["Nb", "4h", 0.1723, 0.6723, 0.5], ["Si", "4g", 0.3729, 0.8729, 0]], "relaxed_in": "r²SCAN", "starting_structure": "a calculated one from the Open Quantum Materials Database"}, "ground_state": {"method": "r²SCAN", "program": "our DFT code", "energy_above_hull_meV_per_atom": 0, "magnetic_order": "none"}, "run_times": {"this_property": ["Our DFT code, r²SCAN single point with Bader charges (10 atoms, 576 k-points): 32 s on 4 vCPUs (AMD EPYC)."]}}